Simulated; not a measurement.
{"formula": "Cu2Au6Zn", "space_group": "P4_2/mnm", "property": "plasma frequency and Fermi velocity", "method": {"name": "r²SCAN", "program": "The DFT code and BoltzTraP2 26.3.1", "known_error": "In our tests on 28 metals, its plasma frequencies missed the measured ones by 13% in the median and were mostly too high, most of all in the magnets Fe and FeSn, at 1.7 and 2.6 times the measured."}, "notes": ["BoltzTraP2 interpolated the bands from 3246 irreducible k-points. The sums over the Fermi surface are at 300 K, without spin–orbit coupling. The plasma frequency is Drude's, unscreened. All electrons are taken to have one mean free path λ, which isn't calculated. Correlations that make electrons heavier are left out."], "caution": "The crystal's structure or ground state is in some doubt; see the notes after the results.", "structure": {"cell": {"a": 8.342, "c": 4.086}, "sites": [["Cu", "4f", 0.3157, 0.3157, 0], ["Au", "4g", 0.3579, 0.6421, 0], ["Au", "8i", 0.0141, 0.6769, 0], ["Zn", "2a", 0, 0, 0]], "relaxed_in": "r²SCAN", "starting_structure": "a calculated one from the Alexandria database"}, "values": {"plasma_frequency_eV": 7.11, "rms_fermi_velocity_1e5_m_per_s": 10.4, "resistivity_times_mean_free_path_1e-16_ohm_m2": 10.6, "lowest_plasma_frequency_eV": 6.8, "highest_plasma_frequency_eV": 7.68, "resistivity_times_mean_free_path_along_best_axis_1e-16_ohm_m2": 9.33, "resistivity_times_mean_free_path_along_worst_axis_1e-16_ohm_m2": 11.4}, "ground_state": {"method": "r²SCAN", "program": "dft", "energy_above_hull_meV_per_atom": 5, "magnetic_order": "none"}, "notes_on_the_results": {"notes": ["The plasma frequency is 6.80 eV in the ab plane and 7.68 along c, with a root mean square of 7.11. On their own k-mesh, these sums have 0.28 states per eV and atom at the Fermi level.", "The resistivity times λ is 11.4 × 10⁻¹⁶ Ω m² in the ab plane and 9.33 along c, with a harmonic mean of 10.6.", "The remaining notes are on the crystal's structure and ground state.", "The crystal lies 5 meV per atom above another structure of this formula, one built by analogy with a form of Pd₆Cu₂Zn, in space group Fmmm."]}, "run_times": {"this_property": ["r²SCAN single point with band energies, 18 runs (18 atoms, 160 k-points): from 7 s (bands at 40 k-points) to 79 s (bands at 320 k-points) on 16 vCPUs, summing to 15 min.", "BoltzTraP2, band interpolation and Boltzmann transport, 5 runs (18 atoms, 10 bands): from 11 s (40 irreducible k-points) to 31 s (1,248 irreducible k-points) on 4 vCPUs (AMD EPYC), summing to 94 s.", "BoltzTraP2, band interpolation and Boltzmann transport (18 atoms, 10 bands, 3,246 irreducible k-points): 53 s on 32 vCPUs (AMD EPYC).", "Together these used 4.5 vCPU-hours."]}}